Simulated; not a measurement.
{"reaction": "SiCl3Br → SiCl3 + Br", "what": "Loss of Br from bromotrichlorosilane as a radical, in the gas", "about": "Each species is calculated as one uncharged molecule in vacuum, in its lowest form found, whatever its form in a real solid, liquid or vapour. Molecules are chosen to fill series, and some have never been made.", "series": ["Loss of Br from MCl3Br as a radical, in the gas", "Loss of X from SiCl3X as a radical, in the gas", "Loss of Br from SiBrZ3 as a radical, in the gas"], "method": {"program": "The DFT code, in Gaussian basis sets, with all electrons and scalar relativity (X2C).", "structures": "Shapes, conformers and spins were searched with the learned potential OrbMol-v2. The lowest few of each spin were then relaxed in PBE0-D3(BJ), which also gave the harmonic vibrations. That used x2c-TZVPPall on C and H, and the energies' basis on other atoms.", "energies": "Single points on those structures, each with a search for lower electronic states, in x2c-TZVPPall (quadruple zeta from K on) with added diffuse functions, and with no counterpoise correction. Open shells are unrestricted, and so is a singlet where that lowers it. Each species has the spin that is lowest in ωB97M-V, which is the main method. ωB97M(2) is a double hybrid.", "CCSD(T)": "On restricted Hartree–Fock orbitals, in x2c-TZVPPall, plus MP2's change on going to x2c-QZVPPall with added diffuse functions. Hf to Hg instead have cc-pwCVTZ-PP and cc-pwCVQZ-PP, with core potentials. The valence is correlated, with any shells just under it, and the rest is frozen. It isn't extrapolated to a complete basis.", "thermal_terms": "An ideal gas at 1 bar, of rigid rotors with PBE0-D3(BJ)'s unscaled harmonic vibrations. The entropy of modes under about 100 cm⁻¹ is damped by Grimme's formula. Only one conformer counts, so entropies and free energies of floppy molecules are rough. All the methods share these terms, and the spin–orbit shift.", "charges_and_bond_orders": "Intrinsic charges and spin populations come from the DFT code's own form of intrinsic atomic orbitals, and bond orders are Wiberg–Mayer indices in similar orbitals.", "spin_orbit_coupling": "Only degenerate radicals' first-order lowering is counted, from their PBE0 orbitals, or for a free atom from the DFT code's built-in PBE atom."}, "check_against_measurements": "On 36 measured main-group bond enthalpies (nearly all to H, halogens or alkyls, and none of them to Ga or In), ωB97M-V is off by a mean of 10 kJ/mol (3.1%), and passes the marks that were set beforehand. Its changes between like molecules are 18% off, and 40 of the 40 clear ones have the right sign. The other methods' mean errors are PBE0-D3(BJ) 4.7% on 39, r²SCAN-D4 5.4% on 39, ωB97M(2) 3.3%, CCSD(T) 3.3% on 38. Cases that the two ωB97M functionals were probably fitted to don't count for those.", "check_of_the_search": "Of 139 random reactions that were searched again, with 2.5 times the effort and other random starts, 0 of 263 species and 2 of 32 saddles came out over 4 kJ/mol lower. The largest fall in a barrier was 41 kJ/mol (13%). The reaction enthalpies moved by a mean of 0.1 kJ/mol (0.04%). That leaves out 1 whose repeat hadn't ended.", "products_less_reactants": {"enthalpy_at_298_K_kJ_per_mol": {"ωB97M-V": 379.0, "PBE0-D3(BJ)": 371.3, "r²SCAN-D4": 368.6, "ωB97M(2)": 385.8, "CCSD(T)": 381.8}, "agreement": "The 5 values agree on its sign. They span 17 kJ/mol, or 5% of ωB97M-V's.", "its_parts_kJ_per_mol": {"ωB97M-V electronic energy": 397.0, "spin–orbit shift": -15.4, "PBE0-D3(BJ) zero-point energy": -4.7, "heating to 298 K": 2.1}, "PBE0-D3(BJ)_entropy_at_298_K_J_per_mol_K": 140, "ωB97M-V_Gibbs_energy_at_1_bar_kJ_per_mol": {"298 K": 337, "500 K": 308, "700 K": 280}, "D3(BJ)_dispersion's_part_of_PBE0's_value_kJ_per_mol": 8.3}, "the_broken_bond_in_PBE0-D3(BJ)": {"ligand": "Br", "distances_Å": {"Si–Br": 2.184}, "bond_order": 0.94, "relaxed_force_constant_N_per_m": 249, "ligand's_intrinsic_charge_e": -0.22, "ligand's_Bader_charge_e": -0.67, "electronic_energy_to_part_the_unrelaxed_fragments_kJ_per_mol": 389, "their_relaxation_afterwards_kJ_per_mol": {"the rest": -1, "the ligand": 0}}, "ceilings_on_the_rate": {"method": "A rough ceiling, as no path was searched: the equilibrium constant, times the rate at which the two products would rejoin if every collision of hard spheres 5 Å across did so, and at most kT/h. A barrier to rejoining, a change of spin or the need to line up makes the real rate lower, perhaps by powers of ten. It's the forward rate alone, in the high-pressure limit, so a small molecule at a reactor's pressure can be far slower, and a surface far faster. The rates aren't checked against measurements, and an error of 10 kJ/mol changes one 8-fold at 300 °C. The methods share their entropies, whose error can be tenfold too, and isn't in the spread.", "200 °C": {"log10_of_the_rate_per_s": {"ωB97M-V": -24.7, "PBE0-D3(BJ)": -23.9, "r²SCAN-D4": -23.6, "ωB97M(2)": -25.5, "CCSD(T)": -25.1}, "spread_across_methods_in_powers_of_ten": 1.9, "in_ωB97M-V": {"set_by": "the products' parting", "ΔH_kJ_per_mol": 379, "log10_of_the_prefactor_of_exp(−ΔH/RT)_per_s": 17.1}}, "300 °C": {"log10_of_the_rate_per_s": {"ωB97M-V": -17.5, "PBE0-D3(BJ)": -16.8, "r²SCAN-D4": -16.5, "ωB97M(2)": -18.1, "CCSD(T)": -17.7}, "spread_across_methods_in_powers_of_ten": 1.6, "in_ωB97M-V": {"set_by": "the products' parting", "ΔH_kJ_per_mol": 378, "log10_of_the_prefactor_of_exp(−ΔH/RT)_per_s": 17.0}}, "400 °C": {"log10_of_the_rate_per_s": {"ωB97M-V": -12.4, "PBE0-D3(BJ)": -11.8, "r²SCAN-D4": -11.6, "ωB97M(2)": -12.9, "CCSD(T)": -12.6}, "spread_across_methods_in_powers_of_ten": 1.3, "in_ωB97M-V": {"set_by": "the products' parting", "ΔH_kJ_per_mol": 378, "log10_of_the_prefactor_of_exp(−ΔH/RT)_per_s": 17.0}}}, "species": [{"species": "SiCl3Br", "name": "bromotrichlorosilane", "formula": "BrCl3Si", "spin": "singlet", "starts_relaxed": {"by the learned potential": 16, "by DFT, until clearly higher": 3}, "in_PBE0-D3(BJ)": {"bonds_to_the_centre": [{"ligand": "Cl", "count": 3, "distances_Å": {"Si–Cl": 2.024}, "bond_order": 0.9, "relaxed_force_constant_N_per_m": 304, "ligand's_intrinsic_charge_e": -0.28}, {"ligand": "Br", "count": 1, "distances_Å": {"Si–Br": 2.184}, "bond_order": 0.94, "relaxed_force_constant_N_per_m": 249, "ligand's_intrinsic_charge_e": -0.22}], "angles_degrees": {"Br–Si–Cl": [110], "Cl–Si–Cl": [109]}, "centre's_charge_e": {"intrinsic": 1.06, "Bader": 2.89}, "dipole_moment_D": 0.18, "highest_filled_level_eV": -9.05, "orbital_gap_eV": 7.91, "zero_point_energy_kJ_per_mol": 17.9, "entropy_at_298_K_J_per_mol_K": 355, "strongest_harmonic_infrared_bands_[cm⁻¹,km/mol]": [[185, 3], [201, 7], [366, 8], [552, 162], [614, 319]], "atoms_Å": "Si 0.000 0.000 0.000; Cl 1.479 -1.108 -0.825; Cl 0.620 1.919 0.174; Cl -0.434 -0.729 1.838; Br -1.779 -0.087 -1.265"}}, {"species": "SiCl3", "name": "silicon trichloride", "formula": "Cl3Si", "spin": "doublet", "⟨S²⟩_in_ωB97M-V": 0.752, "starts_relaxed": {"by the learned potential": 16, "by DFT, until clearly higher": 3}, "in_PBE0-D3(BJ)": {"bonds_to_the_centre": [{"ligand": "Cl", "count": 3, "distances_Å": {"Si–Cl": 2.043}, "bond_order": 0.97, "relaxed_force_constant_N_per_m": 277, "ligand's_intrinsic_charge_e": -0.28}], "angles_degrees": {"Cl–Si–Cl": [109]}, "centre's_charge_e": {"intrinsic": 0.83, "Bader": 2.2}, "centre's_intrinsic_spin_population": 0.73, "dipole_moment_D": 0.56, "highest_filled_level_eV": -7.11, "orbital_gap_eV": 3.62, "zero_point_energy_kJ_per_mol": 13.2, "entropy_at_298_K_J_per_mol_K": 320, "strongest_harmonic_infrared_bands_[cm⁻¹,km/mol]": [[162, 2], [237, 5], [470, 19], [586, 336]], "atoms_Å": "Si 0.000 0.000 0.000; Cl 1.492 -1.090 -0.872; Cl 0.584 1.951 0.158; Cl -0.384 -0.747 1.862"}}, {"species": "Br", "name": "bromine atom", "formula": "Br", "smiles": "[Br]", "spin": "doublet", "⟨S²⟩_in_ωB97M-V": 0.752}], "run_times": ["search over shapes, conformers and spins, with the learned potential OrbMol-v2, 2 runs (4 to 5 atoms): 11 to 18 s each on 4 vCPUs (AMD EPYC).", "PBE0-D3(BJ) relaxations and vibrations, in the DFT code, 3 runs (1 to 5 atoms): 7 to 230 s each on 4 vCPUs (AMD EPYC, Intel Xeon).", "single points in four functionals, with PBE0's charges and bond orders, in the DFT code, 3 runs (1 to 5 atoms): 12 to 51 s each on 4 vCPUs (AMD EPYC, Intel Xeon).", "CCSD(T) in a triple-zeta basis, and MP2 in a quadruple-zeta one, in the DFT code, 2 runs (4 to 5 atoms): 19 to 37 s each on 8 vCPUs (AMD EPYC).", "CCSD(T) in a triple-zeta basis, and MP2 in a quadruple-zeta one, in the DFT code (1 atoms): 4 s on 4 vCPUs (AMD EPYC).", "PBE0-D3(BJ) single points of the two unrelaxed fragments, in the DFT code (4 atoms): 5 s on 4 vCPUs (AMD EPYC)."]}